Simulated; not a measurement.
{"formula": "Tl3VS4", "space_group": "I-43m", "property": "relaxed structure and ground state", "method": {"name": "HSEsol", "program": "dft", "in_general": "The crystal is relaxed with density functional theory in a plane-wave PAW code, using HSEsol, a hybrid of PBEsol with a quarter of exact exchange at short range, with spin. DFT starts from a learned potential's guess (PET-MAD or PET-OMat) where that lies near the starting structure, and from the starting structure too where the guess goes far. A few collinear magnetic orders are tried wherever a moment survives, and the relaxation keeps the starting symmetry unless such an order lowers it. All this is at 0 K, for perfectly ordered crystals, without zero-point energy, spin–orbit coupling, a Hubbard U or long-range dispersion forces. Here r²SCAN relaxes each crystal first and searches its magnetic orders. HSEsol then relaxes it again on a coarser k-mesh, and its energy is corrected to the usual mesh by the change that r²SCAN shows between the two. In HSE06, where we tested it, that leaves an error of about 2 meV per atom in an insulator, and up to 20 in a metal. Where both functionals give a crystal no moments and a gap of over 0.15 eV, and r²SCAN shows that the coarser mesh displaces its structure, that is corrected in the same way.", "caveats": ["Spin–orbit coupling, which is left out, may narrow this gap. In our tests on 202 insulators with thallium, pooled over methods from PBE and r²SCAN to hybrids and G₀W₀, it took 0.15 eV off the gap in the median, and up to 1.0.", "HSEsol keeps HSE06's screening length, which HSE06's authors chose partly by its agreement with 13 solids' measured band gaps, and this crystal may have been among them."]}, "values": {"volume_Å3_per_atom": 26.05, "density_g_per_cm3": 6.31, "formation_energy_eV_per_atom": -0.642, "band_gap_eV": 2.78, "least_direct_gap_eV": 2.78, "magnetic_order": "none"}, "structure": {"cell": {"a": 7.47}, "sites": [["Tl", "6b", 0, 0.5, 0.5], ["V", "2a", 0, 0, 0], ["S", "8c", 0.1644, 0.1644, 0.1644]], "relaxed_in": "HSEsol", "starting_structure": "a measured one from the Crystallography Open Database", "before_relaxation": {"space_group": "I-43m", "cell": {"a": 7.504}, "sites": [["Tl", "6b", 0, 0.5, 0.5], ["V", "2a", 0, 0, 0], ["S", "8c", 0.167, 0.167, 0.167]]}}, "measured": ["Measured at an unlisted temperature: a = 7.504 Å (Comptes Rendus Hebdomadaires des Seances de l'Academie des Sciences, Serie C, Sciences Chimiques 287, 47, 1978; COD 1530958). The relaxed volume is 1.4% smaller. In the measured cell, the relaxed fractional coordinates put every atom within 0.04 Å of its measured place."], "notes_on_the_results": {"notes": ["Relaxed Tl₃VS₄: space group I-43m, 8 atoms in the primitive cell, 26.05 Å³ per atom, 6.31 g/cm³", "Neighbours: Tl has 4 S at 3.05 Å, 4 Tl at 3.73 Å and 2 V at 3.73 Å. V has 4 S at 2.13 Å [VS₄ tetrahedron]. S has 1 V at 2.13 Å and 3 Tl at 3.05 Å.", "Formation energy: −0.642 eV per atom, from hcp Tl (space group P6_3/mmc), bcc V (space group Im-3m, ferromagnetic in the lowest state that our search found in HSEsol, unlike the real metal) and orthorhombic S₈ (space group Fddd).", "Magnetism: no moments.", "r²SCAN had relaxed the crystal to 27.33 Å³ per atom.", "Band gap (HSEsol): 2.78 eV, direct, at N. Spin–orbit coupling, which is left out, may narrow this gap. In our tests on 202 insulators with thallium, pooled over methods from PBE and r²SCAN to hybrids and G₀W₀, it took 0.15 eV off the gap in the median, and up to 1.0. On this structure r²SCAN's gap is 2.20 eV, and direct."]}, "run_times": {"this_calculation": ["r²SCAN single point, 3 runs (8 atoms): from 3 s (3×3×3 k-mesh) to 10 s (4×4×4 k-mesh, spin-polarised) on 4 vCPUs (AMD EPYC), summing to 19 s.", "r²SCAN relaxation, 2 runs (8 atoms): 7 s (4×4×4 k-mesh, 5 steps) and 7 s (6×6×6 k-mesh, 2 steps) on 4 vCPUs (AMD EPYC).", "HSEsol relaxation (8 atoms, 3×3×3 k-mesh, 5 steps): 62 s on 16 vCPUs (AMD EPYC).", "r²SCAN single point with band energies, 2 runs (8 atoms, 4×4×4 k-mesh): 6 s (bands at 16 k-points) and 7 s (bands at 32 k-points) on 4 vCPUs (AMD EPYC).", "HSEsol single point (8 atoms, 4×4×4 k-mesh): 17 s on 16 vCPUs (Intel Xeon).", "Together these used 24 vCPU-minutes."]}}